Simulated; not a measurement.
{"title": "Co-reactant's ligand exchange, on amorphous HfO₂ with 6.7 OH per nm²: first ZrCp(NMe₂)₃ binds at O–H and loses NMe₂ as HNMe₂; and in this step H₂O replaces the grafted group's NMe₂ with OH, releasing HNMe₂", "sort": "co-reactant's ligand exchange", "process": "Steps of this sort occur in a co-reactant's half-cycle of atomic layer deposition. These molecules and this surface are one of many combinations that were calculated for comparison, and need not be a working process.", "equation": "O–Zr(C₅H₅)(NMe₂)₂* + H₂O → O–Zr(C₅H₅)(NMe₂)(OH)* + HNMe₂", "notation": "A star marks what is bound to the surface. The atoms before a grafted atom count the surface's hydrogens that its ligands have taken, and it may be bonded to more. Cp is cyclopentadienyl and NMe₂ is dimethylamido.", "surface": "amorphous HfO₂ with 6.7 OH per nm², carrying the product of O–H* + ZrCp(NMe₂)₃ → O–Zr(C₅H₅)(NMe₂)₂* + HNMe₂. Its Zr atom is bonded to one O and one OH of the face's own", "molecules": ["ZrCp(NMe₂)₃, (cyclopentadienyl)tris(dimethylamido)zirconium", "H₂O, water", "HNMe₂, dimethylamine"], "series": [{"series": "on several surfaces: first ZrCp(NMe₂)₃ binds at X–H and loses NMe₂ as HNMe₂; and in this step H₂O replaces the grafted group's NMe₂ with OH, releasing HNMe₂", "what_changes": "the surface", "here": "amorphous HfO₂ with 6.7 OH per nm²"}, {"series": "on amorphous HfO₂ with 6.7 OH per nm²: first M(C₅H₅)(NMe₂)₃ binds at O–H and loses NMe₂ as HNMe₂; and in this step H₂O replaces the grafted group's NMe₂ with OH, releasing HNMe₂", "what_changes": "the central atom M", "here": "Zr"}, {"series": "on amorphous HfO₂ with 6.7 OH per nm²: first a precursor of Zr binds at O–H and loses NMe₂ as HNMe₂; and in this step H₂O replaces the grafted group's NMe₂ with OH, releasing HNMe₂", "what_changes": "the rest of the precursor", "here": "ZrCp(NMe₂)₃"}], "method": {"slab": "The slab was cut from a glass that the learned potential PET-MAD-S 1.6 quenched from the melt, and that r²SCAN+rVV10 relaxed to zero stress. Its lower part is held, and carries three split water molecules. That potential placed the water, and annealed the slab, and r²SCAN+rVV10 then chose among several forms. This is one patch of 1.2 nm² of one glass, whose sites differ from each other and from other patches'. For this record DFT relaxed all but the 49 held atoms of the slab's 133 (Hf₂₈ZrC₉H₃₀N₂O₆₃), in a periodic cell of 11.05 by 10.82 Å at 92° (1.19 nm²) that is 30 Å high. Any DFT that went into making the slab beforehand, as for its lattice constants, was done in our DFT code, another plane-wave PAW code.", "dft": "Plane-wave PAW DFT in VASP 6.6.1, with a cutoff of 500 eV, the Γ point alone, Gaussian smearing of 0.01 eV and a dipole correction. Each gas is one molecule in a box, at the same cutoff. The PAW datasets are VASP's C_GW_new, H_GW, Hf_sv_GW, N_GW_new, O_GW_new and Zr_sv_GW, whose projectors are applied in real space on slabs. Structures were converged on r²SCAN+rVV10's own forces, to 0.03 eV/Å unless a doubt says otherwise, by our optimiser, in which a learned potential only chooses the next point. Each energy is then a single point from a fresh start, with its total moment held at a whole number. Where a closed shell on a slab had orbitals that polarise easily, or a narrow gap, a start with opposed moments was tried too, and a triplet if that won, if the gap was narrow or, in r²SCAN+rVV10, if one atom had filled and empty levels close together. A molecule with a small gap was tried at other total moments. Other methods began from r²SCAN+rVV10's moments, and on a slab kept an open shell's total. The lowest state is given, and that search can miss a lower one. The values in HSE06-D3(BJ), rev-vdW-DF2 and RPBE are such single points on r²SCAN+rVV10's structures, and not those methods' own minima or saddles. RPBE has no dispersion term, so can put a state that dispersion binds, as it does a large adsorbed molecule, far too high. Short launches in RPBE start each run, seed its spins, and print the charges of r²SCAN+rVV10's orbitals, which they then hold still. Their energies and forces, of which VASP can warn, aren't used.", "search": "Paths were searched with the potential PET-MAD (PET-MAD-S 1.6, learned from r²SCAN without spin), with D3(BJ) added. From 7 choices of reacting atoms it relaxed 201 poses with the bonds half made, tried to climb from 32 of them to saddles, and drove the bonds from 20 other starts, and found 21 paths, repeats included. The choices were of these sorts: at the grafted Zr, with the molecule's hydrogen going straight to the NMe₂; at the grafted Zr, with the molecule's proton passed on by an OH bonded to two Hf; at the grafted Zr, with the molecule's proton passed on by an OH bonded to one Hf and one Zr. A second learned potential made 187 further searches for saddles and relaxed 200 poses of the adsorbed gas. The path that is given began as the second potential's proposal. 6 of the lowest paths were then tried in DFT. The record gives one that runs downhill from the gas if there is one, and otherwise the lowest, preferring those without side reactions. Each saddle has a negative curvature in DFT, and was followed down on both sides. A lower path, or another reaction altogether, may exist. Any barrier between the gas and the path's start wasn't searched for in DFT.", "zero_point_terms": "They are harmonic, from the vibrations of 17 atoms at and around the reacting bonds, with all the others held. Each is for r²SCAN+rVV10's own states, and needn't suit a method whose value is between others. DFT's are from central differences of 0.03 Å, which soften the turning of an X–H, so that a free H₂'s or HF's reads up to about 200i cm⁻¹. "}, "known_errors": ["This sort of step missed our check against measurements. Against 4 measured apparent activation energies, of silanes with silica's OH and of water with Al–CH₃, with zero-point terms added, r²SCAN+rVV10 was off by 0.27 eV on average (31% of their mean size), and too low in 2. On the same structures the error was 0.26 eV (30%) in HSE06-D3(BJ), 0.28 eV (33%) in rev-vdW-DF2, 0.48 eV (56%) in RPBE. Of 5 differences over 0.3 eV between those cases, r²SCAN+rVV10 had the right sign in 3, and was off by 0.45 eV (55%) on average. One reference was measured in supercritical CO₂, and one is our slope through two measured rates. No barrier of a metal precursor, or on a nitride, was checked. As a rough test of energies, one molecule's ligand exchanges in r²SCAN+rVV10 released this share of a whole cycle's measured heat, which includes the film's condensation: 72% for Al₂O₃. These checks, and any counts of repeated searches, are from calculations in our DFT code, another code. On our DFT code's structures for 81 cases, VASP's barriers and energies differed from that code's by a mean 0.016 eV in r²SCAN+rVV10 (1.4% of their mean size), by 0.009 eV or less in HSE06-D3(BJ) and RPBE (under 1%), and by 0.031 eV in rev-vdW-DF2 (3%). In the 38 quickest of 64 cases that were repeated whole, r²SCAN+rVV10's values differed by a median 0.013 eV (1%). But three of those searches ended with another path or site, and had values up to fourfold, or 1.5 eV, apart.", "In 97 random steps of this kind, searched with one potential, a second search with twice the tries found a path more than 0.1 eV lower, or one with no barrier, in 16, where barriers averaged 0.9 eV. Three slower ones hadn't ended, and neither search can find a mechanism that wasn't among its routes.", "In our DFT code, a finer k-mesh moved barriers and reaction energies by under 0.01 eV on average (under 1%), and by 0.17 eV at most.", "Energies are electronic ones, extrapolated to no smearing, with no zero-point, thermal or entropy terms and no spin–orbit coupling. They hold for this slab and coverage, and the slab's size wasn't varied for this case."], "reacting_bonds": {"site_and_mechanism": "at the grafted Zr, with the molecule's proton passed on by an OH bonded to two Hf", "bonds_to_form": ["Zr105–O134", "H135–O72", "H99–N117"], "bonds_to_break": ["O134–H135", "O72–H99"], "bonds_free_to_break_or_stay": ["Zr105–N117"]}, "outcome": "Two saddles were found on the path. The path's largest rise is from intermediate 1 to the products apart.", "values": [{"quantity": "barrier", "definition": "The energy of saddle 1 less that of the path's start. It's the path's largest rise from a minimum to a later saddle.", "eV": {"r²SCAN+rVV10": 0.57, "HSE06-D3(BJ)": 0.6, "rev-vdW-DF2": 0.54, "RPBE": 0.67}, "agreement": "The slab's 3 methods with dispersion span 0.06 eV, or 11% of r²SCAN+rVV10's value.", "zero_point_term_to_add_eV": {"r²SCAN+rVV10": -0.05}}, {"quantity": "saddle's energy from the gas", "definition": "The energy of saddle 1 less that of the reactants apart. It's negative where the saddle lies below the gas's level.", "eV": {"r²SCAN+rVV10": -0.35, "HSE06-D3(BJ)": -0.2, "rev-vdW-DF2": -0.23, "RPBE": 0.47}, "agreement": "The slab's 3 methods with dispersion agree on the sign, and span 0.15 eV, or 43% of r²SCAN+rVV10's value. RPBE, without dispersion, has the opposite sign to r²SCAN+rVV10.", "zero_point_term_to_add_eV": {"r²SCAN+rVV10": 0.04}}, {"quantity": "reverse barrier", "definition": "The energy of saddle 1 less that of intermediate 1. It's the largest such rise on the way back from the path's end.", "eV": {"r²SCAN+rVV10": 0.8, "HSE06-D3(BJ)": 0.81, "rev-vdW-DF2": 0.78, "RPBE": 0.89}, "agreement": "The slab's 3 methods with dispersion span 0.03 eV, or 4% of r²SCAN+rVV10's value.", "zero_point_term_to_add_eV": {"r²SCAN+rVV10": -0.17}}, {"quantity": "largest rise", "definition": "Each method's own largest rise from one state to a later one, between the reactants and the products, among the states that it calculated. In r²SCAN+rVV10 it's from intermediate 1 to the products apart.", "eV": {"r²SCAN+rVV10": 0.71, "HSE06-D3(BJ)": 0.61, "rev-vdW-DF2": 0.61, "RPBE": 0.67}, "agreement": "The slab's 3 methods with dispersion span 0.10 eV, or 14% of r²SCAN+rVV10's value.", "zero_point_term_to_add_eV": {"r²SCAN+rVV10": -0.13}}, {"quantity": "adsorption energy", "definition": "The energy of the path's start less that of the reactants apart. It's negative where the gas binds, before it reacts. Only places near the reacting sites were searched.", "eV": {"r²SCAN+rVV10": -0.91, "HSE06-D3(BJ)": -0.8, "rev-vdW-DF2": -0.77, "RPBE": -0.2}, "agreement": "The slab's 3 methods with dispersion agree on the sign, and span 0.14 eV, or 15% of r²SCAN+rVV10's value. RPBE, without dispersion, has the same sign as r²SCAN+rVV10.", "zero_point_term_to_add_eV": {"r²SCAN+rVV10": 0.1}}, {"quantity": "reaction energy", "definition": "The energy of the products apart less that of the reactants apart. It's negative where the step releases energy. The surface after was relaxed from this path's end, and may not be in its lowest form.", "eV": {"r²SCAN+rVV10": -0.44, "HSE06-D3(BJ)": -0.4, "rev-vdW-DF2": -0.41, "RPBE": -0.8}, "agreement": "The slab's 3 methods with dispersion agree on the sign, and span 0.04 eV, or 9% of r²SCAN+rVV10's value. RPBE, without dispersion, has the same sign as r²SCAN+rVV10.", "zero_point_term_to_add_eV": {"r²SCAN+rVV10": 0.09}}, {"quantity": "reaction energy to the lowest product found", "definition": "The same equation's energy, to the lowest product of a separate search over sites and conformers, which a learned potential proposed and DFT relaxed. No path to that product was calculated. This case's series take this value. Its route or site, before it relaxed: at the grafted Zr, with the molecule's hydrogen going straight to the NMe₂. In it Hf71 is bonded to O80, O56, O70, O134, O100, O67 and O61; O134 is bonded to H136, Zr105 and Hf71.", "eV": {"r²SCAN+rVV10": -0.92, "HSE06-D3(BJ)": -0.82, "rev-vdW-DF2": -0.89, "RPBE": -1.57}, "agreement": "The slab's 3 methods with dispersion agree on the sign, and span 0.10 eV, or 11% of r²SCAN+rVV10's value. RPBE, without dispersion, has the same sign as r²SCAN+rVV10."}, {"quantity": "reaction energy before anything leaves", "definition": "The energy of the path's end less that of the reactants apart.", "eV": {"r²SCAN+rVV10": -0.64, "HSE06-D3(BJ)": -0.45, "rev-vdW-DF2": -0.52, "RPBE": 0.19}, "agreement": "The slab's 3 methods with dispersion agree on the sign, and span 0.19 eV, or 30% of r²SCAN+rVV10's value. RPBE, without dispersion, has the opposite sign to r²SCAN+rVV10.", "zero_point_term_to_add_eV": {"r²SCAN+rVV10": 0.17}}, {"quantity": "desorption energy of what leaves", "definition": "The energy of the products apart less that of the path's end. It includes the surface's relaxation afterwards, and no barrier to it was searched for.", "eV": {"r²SCAN+rVV10": 0.2, "HSE06-D3(BJ)": 0.06, "rev-vdW-DF2": 0.11, "RPBE": -0.99}, "agreement": "The slab's 3 methods with dispersion agree on the sign, and span 0.14 eV, or 70% of r²SCAN+rVV10's value. RPBE, without dispersion, has the opposite sign to r²SCAN+rVV10.", "zero_point_term_to_add_eV": {"r²SCAN+rVV10": -0.08}}], "rate_constants": {"about": "log₁₀ of rates in s⁻¹ over one saddle at one site, by harmonic transition-state theory. Each takes its method's energies, and r²SCAN+rVV10's quantum vibrations of the atoms that the zero-point terms cover, with those under 50 cm⁻¹ raised to that. The spread is that of the methods with dispersion. It isn't the whole error, since tunnelling, other paths, anharmonic motion and the other atoms' entropy are left out. None is given where a barrier is too low for the theory, or from a molecule that the method binds by under 3kT. They haven't been checked against measurements, and aren't rates of growth or etching.", "tables": [{"of": "From the gas over saddle 1. It's for a free site and an ideal gas at 1 Torr, and holds while adsorbed molecules mostly desorb again. None is given where they would mostly fill the site.", "rates": [{"celsius": 100, "log10_per_second": {"r²SCAN+rVV10": null, "HSE06-D3(BJ)": 4.1, "rev-vdW-DF2": 4.5, "RPBE": -5.0}}, {"celsius": 200, "log10_per_second": {"r²SCAN+rVV10": null, "HSE06-D3(BJ)": 3.5, "rev-vdW-DF2": 3.9, "RPBE": -3.6}}, {"celsius": 300, "log10_per_second": {"r²SCAN+rVV10": 4.5, "HSE06-D3(BJ)": 3.2, "rev-vdW-DF2": 3.5, "RPBE": -2.7}, "spread_in_decades": 1.3}, {"celsius": 400, "log10_per_second": {"r²SCAN+rVV10": 4.1, "HSE06-D3(BJ)": 2.9, "rev-vdW-DF2": 3.2, "RPBE": -2.1}, "spread_in_decades": 1.2}]}, {"of": "From the path's start over saddle 1. The molecule can desorb instead, so this doesn't rank gases by how readily they react. Another stretch of the step rises by more than this barrier, so the whole step can be slower.", "rates": [{"celsius": 100, "log10_per_second": {"r²SCAN+rVV10": 5.0, "HSE06-D3(BJ)": 4.6, "rev-vdW-DF2": 5.4, "RPBE": 3.6}, "spread_in_decades": 0.8}, {"celsius": 200, "log10_per_second": {"r²SCAN+rVV10": 6.4, "HSE06-D3(BJ)": 6.1, "rev-vdW-DF2": 6.7, "RPBE": null}, "spread_in_decades": 0.6}, {"celsius": 300, "log10_per_second": {"r²SCAN+rVV10": 7.3, "HSE06-D3(BJ)": 7.0, "rev-vdW-DF2": 7.5, "RPBE": null}, "spread_in_decades": 0.5}, {"celsius": 400, "log10_per_second": {"r²SCAN+rVV10": 8.0, "HSE06-D3(BJ)": 7.7, "rev-vdW-DF2": 8.1, "RPBE": null}, "spread_in_decades": 0.4}]}, {"of": "Backwards from intermediate 1 over saddle 1. The molecule can desorb instead, so this doesn't rank gases by how readily they react.", "rates": [{"celsius": 100, "log10_per_second": {"r²SCAN+rVV10": 3.8, "HSE06-D3(BJ)": 3.6, "rev-vdW-DF2": 4.0, "RPBE": null}, "spread_in_decades": 0.4}, {"celsius": 200, "log10_per_second": {"r²SCAN+rVV10": 5.6, "HSE06-D3(BJ)": 5.4, "rev-vdW-DF2": 5.7, "RPBE": null}, "spread_in_decades": 0.3}, {"celsius": 300, "log10_per_second": {"r²SCAN+rVV10": 6.8, "HSE06-D3(BJ)": 6.7, "rev-vdW-DF2": 6.9, "RPBE": null}, "spread_in_decades": 0.2}, {"celsius": 400, "log10_per_second": {"r²SCAN+rVV10": 7.7, "HSE06-D3(BJ)": 7.5, "rev-vdW-DF2": 7.7, "RPBE": null}, "spread_in_decades": 0.2}]}]}, "notes": ["Where two minima follow each other on the path, the saddle between them wasn't located. They can differ in conformation or in bonding.", "HSE06-D3(BJ)'s exact exchange is on VASP's coarser grid (PRECFOCK = Fast). "], "states": {"about": "All of these are r²SCAN+rVV10's, unless a key names another method. An atom's number is its place in the cell, and a bonded neighbour is any atom within about 1.3 times the sum of the covalent radii, which at a saddle can be a mere contact. Energies count from the surface before the step, with any arriving gas far away. An imaginary wavenumber is from DFT's curvature along a direction that the optimiser's model gave, so its size is roughly a lower limit. Stiff vibrations are the harmonic ones above 1300 cm⁻¹, of the atoms around the reacting bonds alone. A slab's gap and edges are those of the whole thin slab at its k-points, surface states and underside included, so they aren't the material's own. Where a molecule has no bound empty level, its LUMO is a state of its box. The dipole is the whole cell's, and is positive where its positive end is on top. Bader's charges are from VASP's smooth valence density, in basins that critic2 found, and in tests lay up to 0.23 e from those of our DFT code (about 6% of Si's, and 10% of H's). Bader's charges are left out where their basins were doubtful, and on a slab with covalent bonds between like atoms, where their signs can mislead. Hirshfeld's are on another scale, and are usually several times smaller. ", "in_order": [{"state": "the surface before the step", "is": "a minimum", "lengths_Å": {"H99–N117": 3.61, "O72–H99": 0.96, "Zr105–N117": 2.1}, "bonded_neighbours_Å": {"O72": "H99 0.96, Hf74 2.11, Hf55 2.20", "H99": "O72 0.96", "Zr105": "O103 1.90, O100 2.44, N117 2.10, N126 2.27, C109 2.62, C110 2.62, C108 2.62, C107 2.63, C106 2.64, C127 2.84", "N117": "C118 1.45, C116 1.45, Zr105 2.10"}, "hirshfeld_charges_e": {"O72": -0.37, "H99": 0.15, "N117": -0.25}, "gap_eV": {"r²SCAN+rVV10": 3.13, "HSE06-D3(BJ)": 4.0}, "band_edges_from_the_vacuum_eV": {"r²SCAN+rVV10": {"highest_filled": -4.61, "lowest_empty": -1.48}, "HSE06-D3(BJ)": {"highest_filled": -5.15, "lowest_empty": -1.15}}, "dipole_e_Å": 0.42}, {"state": "the arriving gas", "is": "a molecule of H₂O", "lengths_Å": {"O134–H135": 0.96}, "stiff_vibrations_per_cm": [1629, 3778, 3882], "bonded_neighbours_Å": {"O134": "H135 0.96, H136 0.96", "H135": "O134 0.96"}, "bader_charges_e": {"O134": -1.25, "H135": 0.62}, "hirshfeld_charges_e": {"O134": -0.31, "H135": 0.15}, "homo_lumo_gap_eV": {"r²SCAN+rVV10": 7.19, "HSE06-D3(BJ)": 7.95}}, {"state": "the path's start", "is": "a minimum", "energy_eV": -0.91, "lengths_Å": {"Zr105–O134": 6.12, "H135–O72": 4.79, "H99–N117": 3.65, "O134–H135": 0.97, "O72–H99": 0.96, "Zr105–N117": 2.1}, "bonded_neighbours_Å": {"O72": "H99 0.96, Hf74 2.11, Hf55 2.20", "H99": "O72 0.96", "Zr105": "O103 1.90, O100 2.46, N117 2.10, N126 2.27, C110 2.61, C106 2.62, C109 2.62, C107 2.62, C108 2.62", "N117": "C118 1.45, C116 1.45, Zr105 2.10", "O134": "H135 0.97, H136 0.97, Hf73 2.40", "H135": "O134 0.97"}, "hirshfeld_charges_e": {"O72": -0.37, "H99": 0.15, "N117": -0.25, "O134": -0.21, "H135": 0.18}, "gap_eV": {"r²SCAN+rVV10": 3.16, "HSE06-D3(BJ)": 3.96}, "dipole_e_Å": 0.48, "other_bonds_since_the_reactants": "Hf73–O134 formed"}, {"state": "saddle 1", "is": "a saddle", "energy_eV": -0.35, "lengths_Å": {"Zr105–O134": 5.33, "H135–O72": 3.59, "H99–N117": 1.42, "O134–H135": 0.97, "O72–H99": 1.15, "Zr105–N117": 2.32}, "angles_deg": {"H135–O134–Zr105": 62, "N117–Zr105–O134": 43, "O134–H135–O72": 85, "H99–O72–H135": 73, "O72–H99–N117": 170, "Zr105–N117–H99": 101}, "imaginary_wavenumber_per_cm": 526, "bonded_neighbours_Å": {"O72": "H99 1.15, Hf74 2.08, Hf55 2.15", "H99": "O72 1.15", "Zr105": "O103 1.89, O100 2.33, N126 2.23, N117 2.32, C107 2.53, C106 2.55, C110 2.57, C108 2.57, C109 2.60", "N117": "C118 1.46, C116 1.48, Zr105 2.32", "O134": "H136 0.97, H135 0.97, Hf73 2.40", "H135": "O134 0.97"}, "hirshfeld_charges_e": {"O72": -0.41, "H99": 0.07, "N117": -0.2, "O134": -0.21, "H135": 0.15}, "gap_eV": {"r²SCAN+rVV10": 3.5, "HSE06-D3(BJ)": 4.59}, "dipole_e_Å": 0.77, "other_bonds_since_the_reactants": "Hf73–O134 formed"}, {"state": "intermediate 1", "is": "a minimum", "energy_eV": -1.14, "lengths_Å": {"Zr105–O134": 5.97, "H135–O72": 3.83, "H99–N117": 1.02, "O134–H135": 0.97, "O72–H99": 3.83, "Zr105–N117": 2.47}, "bonded_neighbours_Å": {"O72": "Hf74 1.99, Hf55 2.00", "H99": "N117 1.02", "Zr105": "O103 1.87, O100 2.17, N126 2.19, N117 2.47, C109 2.58, C110 2.58, C107 2.59, C108 2.59, C106 2.61", "N117": "H99 1.02, C118 1.47, C116 1.48, Zr105 2.47", "O134": "H136 0.97, H135 0.97, Hf73 2.44", "H135": "O134 0.97"}, "hirshfeld_charges_e": {"O72": -0.53, "H99": 0.11, "N117": -0.12, "O134": -0.22, "H135": 0.15}, "gap_eV": {"r²SCAN+rVV10": 3.13, "HSE06-D3(BJ)": 4.2}, "dipole_e_Å": 1.31, "other_bonds_since_the_reactants": "Hf73–O134 formed"}, {"state": "intermediate 2", "is": "a minimum", "energy_eV": -1.09, "lengths_Å": {"Zr105–O134": 3.95, "H135–O72": 1.73, "H99–N117": 1.03, "O134–H135": 0.99, "O72–H99": 3.66, "Zr105–N117": 2.41}}, {"state": "saddle 2", "is": "a saddle", "energy_eV": -0.61, "lengths_Å": {"Zr105–O134": 2.33, "H135–O72": 1.15, "H99–N117": 1.02, "O134–H135": 1.3, "O72–H99": 3.85, "Zr105–N117": 2.46}, "angles_deg": {"H135–O134–Zr105": 114, "N117–Zr105–O134": 65, "O134–H135–O72": 169, "H99–O72–H135": 21, "O72–H99–N117": 105, "Zr105–N117–H99": 90}, "imaginary_wavenumber_per_cm": 341, "bonded_neighbours_Å": {"O72": "H135 1.15, Hf74 2.05, Hf55 2.12", "H99": "N117 1.02", "Zr105": "O103 1.92, O100 2.30, O134 2.33, N126 2.26, N117 2.46, C110 2.57, C109 2.58, C106 2.64, C108 2.64, C107 2.66", "N117": "H99 1.02, C118 1.47, C116 1.47, Zr105 2.46", "O134": "H136 0.97, Zr105 2.33", "H135": "O72 1.15"}, "hirshfeld_charges_e": {"O72": -0.42, "H99": 0.09, "N117": -0.13, "O134": -0.29, "H135": 0.08}, "gap_eV": {"r²SCAN+rVV10": 3.67, "HSE06-D3(BJ)": 4.69}, "dipole_e_Å": 0.92}, {"state": "the path's end", "is": "a minimum", "energy_eV": -0.64, "lengths_Å": {"Zr105–O134": 2.22, "H135–O72": 1.02, "H99–N117": 1.02, "O134–H135": 1.58, "O72–H99": 3.83, "Zr105–N117": 2.48}, "bonded_neighbours_Å": {"O72": "H135 1.02, Hf74 2.08, Hf55 2.16", "H99": "N117 1.02", "Zr105": "O103 1.94, O134 2.22, O100 2.33, N126 2.27, N117 2.48, C110 2.58, C109 2.59, C108 2.65, C106 2.66, C107 2.68", "N117": "H99 1.02, C118 1.46, C116 1.47, Zr105 2.48", "O134": "H136 0.97, Zr105 2.22", "H135": "O72 1.02"}, "hirshfeld_charges_e": {"O72": -0.39, "H99": 0.09, "N117": -0.13, "O134": -0.33, "H135": 0.09}, "gap_eV": {"r²SCAN+rVV10": 3.71, "HSE06-D3(BJ)": 4.73}, "dipole_e_Å": 0.83}, {"state": "the surface after the step", "is": "a minimum", "lengths_Å": {"Zr105–O134": 2.05, "H135–O72": 0.99, "O134–H135": 1.84}, "stiff_vibrations_per_cm": [3317, 3832], "bonded_neighbours_Å": {"O72": "H135 0.99, Hf74 2.10, Hf55 2.18", "Zr105": "O103 1.91, O134 2.05, O100 2.32, N126 2.25, C110 2.56, C106 2.57, C109 2.58, C107 2.59, C108 2.60", "O134": "H136 0.96, Zr105 2.05", "H135": "O72 0.99"}, "hirshfeld_charges_e": {"O72": -0.38, "O134": -0.37, "H135": 0.11}, "gap_eV": {"r²SCAN+rVV10": 4.05, "HSE06-D3(BJ)": 4.98}, "band_edges_from_the_vacuum_eV": {"r²SCAN+rVV10": {"highest_filled": -5.57, "lowest_empty": -1.52}, "HSE06-D3(BJ)": {"highest_filled": -6.15, "lowest_empty": -1.17}}, "dipole_e_Å": 0.46}, {"state": "the leaving gas", "is": "a molecule of C₂H₇N", "lengths_Å": {"H99–N117": 1.01}, "bonded_neighbours_Å": {"H99": "N117 1.01", "N117": "H99 1.01, C118 1.45, C116 1.45"}, "bader_charges_e": {"H99": 0.4, "N117": -1.14}, "hirshfeld_charges_e": {"H99": 0.1, "N117": -0.17}, "homo_lumo_gap_eV": {"r²SCAN+rVV10": 5.13, "HSE06-D3(BJ)": 5.61}}]}, "structures": {"about": "Positions in Å of the reacting groups and the atoms that hold them, with the vacuum along +z. The slab is periodic in its plane, so two bonded atoms may be printed a cell apart. The minima and saddles are r²SCAN+rVV10's.", "the path's start": "Hf55 4.16 4.65 16.77; O72 5.02 2.80 17.58; Hf73 7.93 0.17 15.20; Hf74 4.92 1.32 16.07; H99 5.51 2.89 18.41; Zr105 6.15 6.78 19.01; C116 6.64 4.11 20.60; N117 6.94 5.53 20.50; C118 7.88 5.89 21.53; H119 7.47 3.47 20.25; H120 6.45 3.83 21.65; H121 5.74 3.88 20.03; H122 7.49 5.66 22.54; H123 8.84 5.35 21.43; H124 8.12 6.96 21.51; O134 8.63 1.55 17.03; H135 9.59 1.45 17.07; H136 8.46 2.44 16.70", "saddle 1": "Hf55 4.13 4.65 16.70; O72 5.18 2.93 17.48; Hf73 7.92 0.17 15.22; Hf74 4.90 1.42 16.08; H99 5.84 3.34 18.32; Zr105 6.41 6.16 18.94; C116 5.34 3.53 20.38; N117 6.46 3.90 19.48; C118 7.60 3.10 19.93; H119 5.14 2.45 20.30; H120 5.58 3.75 21.43; H121 4.43 4.06 20.09; H122 7.90 3.37 20.96; H123 7.34 2.03 19.95; H124 8.47 3.22 19.29; O134 8.55 1.70 16.95; H135 8.58 2.51 16.41; H136 7.79 1.82 17.54", "saddle 2": "Hf55 4.16 4.68 16.75; O72 5.18 2.95 17.43; Hf73 7.89 0.16 15.13; Hf74 4.92 1.44 16.07; H99 7.89 4.36 19.77; Zr105 6.40 6.40 18.88; C116 6.35 3.86 20.96; N117 7.37 4.83 20.51; C118 8.28 5.19 21.61; H119 6.82 3.00 21.46; H120 5.67 4.34 21.67; H121 5.78 3.51 20.10; H122 7.73 5.68 22.41; H123 8.77 4.30 22.03; H124 9.05 5.87 21.24; O134 7.08 4.34 18.01; H135 6.11 3.52 17.77; H136 7.55 4.33 17.16", "the path's end": "Hf55 4.16 4.70 16.76; O72 5.15 2.92 17.47; Hf73 7.89 0.16 15.13; Hf74 4.91 1.41 16.06; H99 7.89 4.30 19.76; Zr105 6.45 6.36 18.89; C116 6.36 3.83 20.99; N117 7.40 4.76 20.54; C118 8.34 5.08 21.61; H119 6.80 2.94 21.47; H120 5.71 4.32 21.71; H121 5.76 3.51 20.14; H122 7.83 5.60 22.42; H123 8.80 4.17 22.02; H124 9.13 5.73 21.23; O134 7.15 4.44 18.03; H135 6.01 3.37 17.80; H136 7.56 4.39 17.16"}, "run_times": ["search for the lowest product with the learned potential PET-MAD and D3(BJ), 2 runs (136 to 143 atoms): 439 to 842 s each on 16 vCPUs (AMD EPYC).", "first guesses at the step's saddles with the learned potential PET-MAD and D3(BJ), 2 runs (136 to 143 atoms): 605 to 725 s each on 16 vCPUs (AMD EPYC, Intel Xeon).", "relaxations with a learned potential, and not DFT, 3 runs (126 to 136 atoms): 37 to 63 s each on one shared H100.", "checks of the proposed structures with the learned potential PET-MAD and D3(BJ), 3 runs (136 to 143 atoms): 82 to 403 s each on 8 vCPUs (AMD EPYC).", "r²SCAN+rVV10 relaxation in VASP, with the learned potential PET-MAD choosing the steps, 15 runs (105 to 136 atoms): 417 to 2,495 s each on 32 vCPUs (AMD EPYC, Intel Xeon).", "r²SCAN+rVV10 single point in VASP, after a rough start in RPBE, 20 runs (105 to 136 atoms): 294 to 1,410 s each on 32 vCPUs (AMD EPYC, Intel Xeon).", "r²SCAN+rVV10 relaxation of a molecule in VASP, with the learned potential PET-MAD choosing the steps, 4 runs (3 to 38 atoms): 92 to 7,371 s each on 8 vCPUs (AMD EPYC, Intel Xeon).", "r²SCAN+rVV10 single point of a molecule in VASP, after a rough start in RPBE, 4 runs (3 to 38 atoms): 86 to 774 s each on 8 vCPUs (AMD EPYC, Intel Xeon).", "relaxations with the learned potential PET-MAD and D3(BJ), 2 runs (126 to 133 atoms): 113 to 287 s each on 16 vCPUs (AMD EPYC, Intel Xeon).", "search for the step's paths with the learned potential PET-MAD and D3(BJ) (136 atoms): 6,434 s on 16 vCPUs (Intel Xeon).", "searches for saddles and their ends with a learned potential, and not DFT, 3 runs (136 atoms): 17 to 589 s each on one shared H100.", "turning groups about their bonds, with no energies: 3 s on 4 vCPUs (AMD EPYC).", "r²SCAN+rVV10 search for saddles and their ends in VASP, with the learned potential PET-MAD choosing the steps (136 atoms): 18,958 s on 32 vCPUs (AMD EPYC).", "rev-vdW-DF2 single point in VASP, after a rough start in RPBE, 8 runs (126 to 136 atoms): 396 to 912 s each on 16 vCPUs (AMD EPYC, Intel Xeon).", "RPBE single point in VASP, after a rough start in RPBE, 8 runs (126 to 136 atoms): 266 to 704 s each on 16 vCPUs (Intel Xeon).", "HSE06-D3(BJ) single point in VASP, after a rough start in RPBE, 8 runs (126 to 136 atoms): 1,025 to 1,380 s each on 32 vCPUs (AMD EPYC, Intel Xeon).", "rev-vdW-DF2 single point of a molecule in VASP, after a rough start in RPBE, 2 runs (3 to 10 atoms): 31 to 59 s each on 8 vCPUs (AMD EPYC).", "RPBE single point of a molecule in VASP, after a rough start in RPBE, 2 runs (3 to 10 atoms): 17 to 37 s each on 8 vCPUs (AMD EPYC).", "HSE06-D3(BJ) single point of a molecule in VASP, after a rough start in RPBE, 2 runs (3 to 10 atoms): 25 to 42 s each on 8 vCPUs (AMD EPYC).", "r²SCAN+rVV10 force constants by finite differences in VASP, 7 runs (126 to 136 atoms): 3,659 to 11,900 s each on 32 vCPUs (AMD EPYC, Intel Xeon).", "r²SCAN+rVV10 force constants by finite differences in VASP, 2 runs (3 to 10 atoms): 363 to 1,768 s each on 8 vCPUs (AMD EPYC)."]}